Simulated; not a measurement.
{"formula": "GdScO3", "space_group": "Pnma", "property": "permittivity and refractive index", "units": {}, "notes": ["The starting structure is a measured one from the Crystallography Open Database, with 20 atoms in the primitive cell.", "Each ground state has the lowest of a few collinear magnetic orders, which needn't be the real crystal's.", "A method without structure_from relaxed the crystal itself. Its time sums all of its runs on this crystal, with any search of magnetic orders. A method with structure_from starts from that ground state, whose runs its time leaves out, and so does one with relaxed_again_from, which then relaxes the crystal by its own method. Runs on elements and free atoms, which many crystals share, are mostly left out too. Machines differ, so like runs' times can differ severalfold. K-points are counted before symmetry."], "calculated": {"the local density approximation": [{"method": "LDA", "program": "dft", "structure_from": "LDA", "calculation": "the dielectric response", "magnetic_order_of_its_ground_state": "antiferromagnetic", "qualified_as": {"refractive index": "of the electrons alone, at long wavelengths", "birefringence": "of the electrons alone, at long wavelengths; in size"}, "values": {"static permittivity": 26.4, "electronic permittivity": 5.1, "refractive index": 2.26, "birefringence": 0.0638}, "details": {"static permittivity": "a mean over directions, with 23 along a, 29.3 along b and 27 along c of the calculated Pnma cell", "electronic permittivity": "a mean over directions, with 5.18 along a, 4.91 along b and 5.2 along c of the calculated Pnma cell", "refractive index": "a mean over directions, with 2.28 along a, 2.22 along b and 2.28 along c of the calculated Pnma cell"}, "vCPU_hours": 2.4, "longest_run": "LDA DFPT Γ-point phonons, permittivity and Born charges with their ground state (20 atoms, 36 k-points, 144-point k-mesh for the field's response in a reduced basis, spin-polarised): 8.9 min on 16 vCPUs (AMD EPYC)"}], "GGAs": [{"method": "BLYP", "program": "dft", "structure_from": "BLYP", "calculation": "the dielectric response", "magnetic_order_of_its_ground_state": "antiferromagnetic", "qualified_as": {"refractive index": "of the electrons alone, at long wavelengths", "birefringence": "of the electrons alone, at long wavelengths; in size"}, "values": {"static permittivity": 33.5, "electronic permittivity": 4.9, "refractive index": 2.21, "birefringence": 0.06}, "details": {"static permittivity": "a mean over directions, with 27.4 along a, 41.1 along b and 31.8 along c of the calculated Pnma cell", "electronic permittivity": "a mean over directions, with 4.97 along a, 4.73 along b and 4.99 along c of the calculated Pnma cell", "refractive index": "a mean over directions, with 2.23 along a, 2.17 along b and 2.23 along c of the calculated Pnma cell"}, "vCPU_hours": 5.3, "longest_run": "BLYP DFPT Γ-point phonons, permittivity and Born charges with their ground state (20 atoms, 36 k-points, 144-point k-mesh for the field's response in a reduced basis, spin-polarised): 20 min on 16 vCPUs (Intel Xeon)"}, {"method": "PBE", "program": "dft", "structure_from": "PBE", "calculation": "the dielectric response", "magnetic_order_of_its_ground_state": "antiferromagnetic", "qualified_as": {"refractive index": "of the electrons alone, at long wavelengths", "birefringence": "of the electrons alone, at long wavelengths; in size"}, "values": {"static permittivity": 31.3, "electronic permittivity": 4.98, "refractive index": 2.23, "birefringence": 0.0617}, "details": {"static permittivity": "a mean over directions, with 26.4 along a, 36.6 along b and 30.9 along c of the calculated Pnma cell", "electronic permittivity": "a mean over directions, with 5.05 along a, 4.81 along b and 5.08 along c of the calculated Pnma cell", "refractive index": "a mean over directions, with 2.25 along a, 2.19 along b and 2.25 along c of the calculated Pnma cell"}, "vCPU_hours": 2.3, "longest_run": "PBE DFPT Γ-point phonons, permittivity and Born charges with their ground state (20 atoms, 36 k-points, 144-point k-mesh for the field's response in a reduced basis, spin-polarised): 8.7 min on 16 vCPUs (AMD EPYC)"}, {"method": "PBEsol", "program": "dft", "structure_from": "PBEsol", "calculation": "the dielectric response", "magnetic_order_of_its_ground_state": "antiferromagnetic", "qualified_as": {"refractive index": "of the electrons alone, at long wavelengths", "birefringence": "of the electrons alone, at long wavelengths; in size"}, "values": {"static permittivity": 28.3, "electronic permittivity": 5.06, "refractive index": 2.25, "birefringence": 0.063}, "details": {"static permittivity": "a mean over directions, with 24.3 along a, 32 along b and 28.6 along c of the calculated Pnma cell", "electronic permittivity": "a mean over directions, with 5.14 along a, 4.88 along b and 5.16 along c of the calculated Pnma cell", "refractive index": "a mean over directions, with 2.27 along a, 2.21 along b and 2.27 along c of the calculated Pnma cell"}, "vCPU_hours": 1.8, "longest_run": "PBEsol DFPT Γ-point phonons, permittivity and Born charges with their ground state (20 atoms, 36 k-points, 144-point k-mesh for the field's response in a reduced basis, spin-polarised): 6.7 min on 16 vCPUs (AMD EPYC)"}, {"method": "revPBE", "program": "dft", "structure_from": "revPBE", "calculation": "the dielectric response", "magnetic_order_of_its_ground_state": "antiferromagnetic", "qualified_as": {"refractive index": "of the electrons alone, at long wavelengths", "birefringence": "of the electrons alone, at long wavelengths; in size"}, "values": {"static permittivity": 33.9, "electronic permittivity": 4.95, "refractive index": 2.22, "birefringence": 0.0621}, "details": {"static permittivity": "a mean over directions, with 28.3 along a, 40.5 along b and 33 along c of the calculated Pnma cell", "electronic permittivity": "a mean over directions, with 5.02 along a, 4.78 along b and 5.05 along c of the calculated Pnma cell", "refractive index": "a mean over directions, with 2.24 along a, 2.19 along b and 2.25 along c of the calculated Pnma cell"}, "vCPU_hours": 2.3, "longest_run": "revPBE DFPT Γ-point phonons, permittivity and Born charges with their ground state (20 atoms, 36 k-points, 144-point k-mesh for the field's response in a reduced basis, spin-polarised): 8.6 min on 16 vCPUs (AMD EPYC)"}, {"method": "RPBE", "program": "dft", "structure_from": "RPBE", "calculation": "the dielectric response", "magnetic_order_of_its_ground_state": "antiferromagnetic", "qualified_as": {"refractive index": "of the electrons alone, at long wavelengths", "birefringence": "of the electrons alone, at long wavelengths; in size"}, "values": {"static permittivity": 35.0, "electronic permittivity": 4.94, "refractive index": 2.22, "birefringence": 0.062}, "details": {"static permittivity": "a mean over directions, with 29.1 along a, 42.1 along b and 33.8 along c of the calculated Pnma cell", "electronic permittivity": "a mean over directions, with 5.01 along a, 4.77 along b and 5.04 along c of the calculated Pnma cell", "refractive index": "a mean over directions, with 2.24 along a, 2.18 along b and 2.25 along c of the calculated Pnma cell"}, "vCPU_hours": 2.4, "longest_run": "RPBE DFPT Γ-point phonons, permittivity and Born charges with their ground state (20 atoms, 36 k-points, 144-point k-mesh for the field's response in a reduced basis, spin-polarised): 8.8 min on 16 vCPUs (AMD EPYC)"}], "GGAs with dispersion forces": [{"method": "PBE+D3", "program": "dft", "structure_from": "PBE+D3", "calculation": "the dielectric response", "magnetic_order_of_its_ground_state": "antiferromagnetic", "qualified_as": {"refractive index": "of the electrons alone, at long wavelengths", "birefringence": "of the electrons alone, at long wavelengths; in size"}, "values": {"static permittivity": 28.6, "electronic permittivity": 4.99, "refractive index": 2.23, "birefringence": 0.0614}, "details": {"static permittivity": "a mean over directions, with 24.6 along a, 32.6 along b and 28.7 along c of the calculated Pnma cell", "electronic permittivity": "a mean over directions, with 5.06 along a, 4.82 along b and 5.09 along c of the calculated Pnma cell", "refractive index": "a mean over directions, with 2.25 along a, 2.19 along b and 2.26 along c of the calculated Pnma cell"}, "vCPU_hours": 2.2, "longest_run": "PBE+D3 DFPT Γ-point phonons, permittivity and Born charges with their ground state (20 atoms, 36 k-points, 144-point k-mesh for the field's response in a reduced basis, spin-polarised): 8.4 min on 16 vCPUs (AMD EPYC)"}, {"method": "revPBE+D3", "program": "dft", "structure_from": "revPBE+D3", "calculation": "the dielectric response", "magnetic_order_of_its_ground_state": "antiferromagnetic", "qualified_as": {"refractive index": "of the electrons alone, at long wavelengths", "birefringence": "of the electrons alone, at long wavelengths; in size"}, "values": {"static permittivity": 28.4, "electronic permittivity": 4.96, "refractive index": 2.23, "birefringence": 0.0605}, "details": {"static permittivity": "a mean over directions, with 24.6 along a, 32.3 along b and 28.5 along c of the calculated Pnma cell", "electronic permittivity": "a mean over directions, with 5.03 along a, 4.79 along b and 5.06 along c of the calculated Pnma cell", "refractive index": "a mean over directions, with 2.24 along a, 2.19 along b and 2.25 along c of the calculated Pnma cell"}, "vCPU_hours": 2.1, "longest_run": "revPBE+D3 DFPT Γ-point phonons, permittivity and Born charges with their ground state (20 atoms, 36 k-points, 144-point k-mesh for the field's response in a reduced basis, spin-polarised): 7.8 min on 16 vCPUs (AMD EPYC)"}], "meta-GGAs": [{"method": "r²SCAN+D3, with HSE06's ε∞", "program": "dft", "structure_from": "r²SCAN+D3", "calculation": "the dielectric response", "magnetic_order_of_its_ground_state": "antiferromagnetic", "values": {"static permittivity": 24.9}, "details": {"static permittivity": "a mean over directions, with 21.6 along a, 27.9 along b and 25.3 along c of the calculated Pnma cell"}, "vCPU_hours": 18, "longest_run": "HSE06 DFPT permittivity and Born charges with their ground state (20 atoms, 18 k-points, spin-polarised): 15 min on 32 vCPUs (AMD EPYC)", "time_is_shared_with": ["HSE06"]}, {"method": "r²SCAN+D4, with HSE06's ε∞", "program": "dft", "structure_from": "r²SCAN+D4", "calculation": "the dielectric response", "magnetic_order_of_its_ground_state": "antiferromagnetic", "values": {"static permittivity": 25.3}, "details": {"static permittivity": "a mean over directions, with 21.8 along a, 28.5 along b and 25.6 along c of the calculated Pnma cell"}, "vCPU_hours": 22, "longest_run": "HSE06 DFPT permittivity and Born charges with their ground state (20 atoms, 18 k-points, spin-polarised): 23 min on 32 vCPUs (AMD EPYC)", "time_is_shared_with": ["HSE06"]}, {"method": "r²SCAN+rVV10, with HSE06's ε∞", "program": "dft", "structure_from": "r²SCAN+rVV10", "calculation": "the dielectric response", "magnetic_order_of_its_ground_state": "antiferromagnetic", "values": {"static permittivity": 24.7}, "details": {"static permittivity": "a mean over directions, with 21.4 along a, 27.6 along b and 25.1 along c of the calculated Pnma cell"}, "vCPU_hours": 19, "longest_run": "r²SCAN+rVV10 finite-difference Γ-point phonons with their ground state (20 atoms, 36 k-points, spin-polarised): 14 min on 16 vCPUs (AMD EPYC)", "time_is_shared_with": ["HSE06"]}, {"method": "r²SCAN, with HSE06's ε∞", "program": "dft", "structure_from": "r²SCAN", "calculation": "the dielectric response", "magnetic_order_of_its_ground_state": "antiferromagnetic", "values": {"static permittivity": 25.8}, "details": {"static permittivity": "a mean over directions, with 22.2 along a, 29.1 along b and 26.2 along c of the calculated Pnma cell"}, "vCPU_hours": 15, "longest_run": "HSE06 DFPT permittivity and Born charges with their ground state (20 atoms, 18 k-points, spin-polarised): 13 min on 32 vCPUs (AMD EPYC)", "time_is_shared_with": ["HSE06"]}], "hybrid functionals": [{"method": "B3LYP", "program": "dft", "structure_from": "B3LYP", "calculation": "the dielectric response", "magnetic_order_of_its_ground_state": "antiferromagnetic, undecided", "qualified_as": {"refractive index": "of the electrons alone, at long wavelengths", "birefringence": "of the electrons alone, at long wavelengths; in size"}, "values": {"static permittivity": 27.6, "electronic permittivity": 4.22, "refractive index": 2.05, "birefringence": 0.0506}, "details": {"static permittivity": "a mean over directions, with 22.7 along a, 33.5 along b and 26.6 along c of the calculated Pnma cell", "electronic permittivity": "a mean over directions, with 4.27 along a, 4.09 along b and 4.29 along c of the calculated Pnma cell", "refractive index": "a mean over directions, with 2.07 along a, 2.02 along b and 2.07 along c of the calculated Pnma cell"}, "vCPU_hours": 30, "longest_run": "B3LYP DFPT Γ-point phonons with their ground state (20 atoms, 18 k-points, spin-polarised): 36 min on 32 vCPUs (Intel Xeon)"}, {"method": "HSE06", "program": "dft", "structure_from": "r²SCAN", "calculation": "the dielectric response", "magnetic_order_of_its_ground_state": "antiferromagnetic", "qualified_as": {"electronic permittivity": "on the structure from r²SCAN", "refractive index": "on the structure from r²SCAN, of the electrons alone, at long wavelengths", "birefringence": "on the structure from r²SCAN, of the electrons alone, at long wavelengths; in size"}, "values": {"electronic permittivity": 4.21, "refractive index": 2.05, "birefringence": 0.049}, "details": {"electronic permittivity": "a mean over directions, with 4.26 along a, 4.08 along b and 4.28 along c of the calculated Pnma cell", "refractive index": "a mean over directions, with 2.06 along a, 2.02 along b and 2.07 along c of the calculated Pnma cell"}, "vCPU_hours": 7.0, "longest_run": "HSE06 DFPT permittivity and Born charges with their ground state (20 atoms, 18 k-points, spin-polarised): 13 min on 32 vCPUs (AMD EPYC)", "time_is_shared_with": ["r²SCAN, with HSE06's ε∞"]}, {"method": "HSE06", "program": "dft", "structure_from": "HSE06", "calculation": "the dielectric response", "magnetic_order_of_its_ground_state": "antiferromagnetic, undecided", "qualified_as": {"refractive index": "of the electrons alone, at long wavelengths", "birefringence": "of the electrons alone, at long wavelengths; in size"}, "values": {"static permittivity": 25.4, "electronic permittivity": 4.2, "refractive index": 2.05, "birefringence": 0.0503}, "details": {"static permittivity": "a mean over directions, with 21.5 along a, 29.7 along b and 25.2 along c of the calculated Pnma cell", "electronic permittivity": "a mean over directions, with 4.25 along a, 4.07 along b and 4.28 along c of the calculated Pnma cell", "refractive index": "a mean over directions, with 2.06 along a, 2.02 along b and 2.07 along c of the calculated Pnma cell"}, "vCPU_hours": 38, "longest_run": "HSE06 DFPT Γ-point phonons with their ground state (20 atoms, 3×3×3 k-mesh, spin-polarised): 35 min on 32 vCPUs (AMD EPYC)"}, {"method": "HSE06", "program": "dft", "structure_from": "r²SCAN+rVV10", "calculation": "the dielectric response", "magnetic_order_of_its_ground_state": "antiferromagnetic", "qualified_as": {"electronic permittivity": "on the structure from r²SCAN+rVV10", "refractive index": "on the structure from r²SCAN+rVV10, of the electrons alone, at long wavelengths", "birefringence": "on the structure from r²SCAN+rVV10, of the electrons alone, at long wavelengths; in size"}, "values": {"electronic permittivity": 4.21, "refractive index": 2.05, "birefringence": 0.0487}, "details": {"electronic permittivity": "a mean over directions, with 4.26 along a, 4.09 along b and 4.29 along c of the calculated Pnma cell", "refractive index": "a mean over directions, with 2.06 along a, 2.02 along b and 2.07 along c of the calculated Pnma cell"}, "vCPU_hours": 7.5, "longest_run": "HSE06 DFPT permittivity and Born charges with their ground state (20 atoms, 18 k-points, spin-polarised): 14 min on 32 vCPUs (AMD EPYC)", "time_is_shared_with": ["r²SCAN+rVV10, with HSE06's ε∞"]}, {"method": "HSE06", "program": "dft", "structure_from": "r²SCAN+D3", "calculation": "the dielectric response", "magnetic_order_of_its_ground_state": "antiferromagnetic", "qualified_as": {"electronic permittivity": "on the structure from r²SCAN+D3", "refractive index": "on the structure from r²SCAN+D3, of the electrons alone, at long wavelengths", "birefringence": "on the structure from r²SCAN+D3, of the electrons alone, at long wavelengths; in size"}, "values": {"electronic permittivity": 4.21, "refractive index": 2.05, "birefringence": 0.049}, "details": {"electronic permittivity": "a mean over directions, with 4.26 along a, 4.09 along b and 4.29 along c of the calculated Pnma cell", "refractive index": "a mean over directions, with 2.06 along a, 2.02 along b and 2.07 along c of the calculated Pnma cell"}, "vCPU_hours": 8.3, "longest_run": "HSE06 DFPT permittivity and Born charges with their ground state (20 atoms, 18 k-points, spin-polarised): 15 min on 32 vCPUs (AMD EPYC)", "time_is_shared_with": ["r²SCAN+D3, with HSE06's ε∞"]}, {"method": "HSE06", "program": "dft", "structure_from": "r²SCAN+D4", "calculation": "the dielectric response", "magnetic_order_of_its_ground_state": "antiferromagnetic", "qualified_as": {"electronic permittivity": "on the structure from r²SCAN+D4", "refractive index": "on the structure from r²SCAN+D4, of the electrons alone, at long wavelengths", "birefringence": "on the structure from r²SCAN+D4, of the electrons alone, at long wavelengths; in size"}, "values": {"electronic permittivity": 4.21, "refractive index": 2.05, "birefringence": 0.0491}, "details": {"electronic permittivity": "a mean over directions, with 4.26 along a, 4.08 along b and 4.29 along c of the calculated Pnma cell", "refractive index": "a mean over directions, with 2.06 along a, 2.02 along b and 2.07 along c of the calculated Pnma cell"}, "vCPU_hours": 12, "longest_run": "HSE06 DFPT permittivity and Born charges with their ground state (20 atoms, 18 k-points, spin-polarised): 23 min on 32 vCPUs (AMD EPYC)", "time_is_shared_with": ["r²SCAN+D4, with HSE06's ε∞"]}, {"method": "HSE06+D3", "program": "dft", "structure_from": "HSE06+D3", "calculation": "the dielectric response", "magnetic_order_of_its_ground_state": "antiferromagnetic", "qualified_as": {"refractive index": "of the electrons alone, at long wavelengths", "birefringence": "of the electrons alone, at long wavelengths; in size"}, "values": {"static permittivity": 23.0, "electronic permittivity": 4.22, "refractive index": 2.06, "birefringence": 0.0494}, "details": {"static permittivity": "a mean over directions, with 19.8 along a, 26.1 along b and 23.2 along c of the calculated Pnma cell", "electronic permittivity": "a mean over directions, with 4.27 along a, 4.1 along b and 4.3 along c of the calculated Pnma cell", "refractive index": "a mean over directions, with 2.07 along a, 2.02 along b and 2.07 along c of the calculated Pnma cell"}, "vCPU_hours": 36, "longest_run": "HSE06+D3 DFPT Γ-point phonons with their ground state (20 atoms, 3×3×3 k-mesh, spin-polarised): 35 min on 32 vCPUs (AMD EPYC)"}, {"method": "HSEsol", "program": "dft", "structure_from": "HSEsol", "calculation": "the dielectric response", "magnetic_order_of_its_ground_state": "antiferromagnetic", "qualified_as": {"refractive index": "of the electrons alone, at long wavelengths", "birefringence": "of the electrons alone, at long wavelengths; in size"}, "values": {"static permittivity": 23.7, "electronic permittivity": 4.25, "refractive index": 2.06, "birefringence": 0.0507}, "details": {"static permittivity": "a mean over directions, with 20.2 along a, 27 along b and 23.8 along c of the calculated Pnma cell", "electronic permittivity": "a mean over directions, with 4.31 along a, 4.12 along b and 4.33 along c of the calculated Pnma cell", "refractive index": "a mean over directions, with 2.08 along a, 2.03 along b and 2.08 along c of the calculated Pnma cell"}, "vCPU_hours": 37, "longest_run": "HSEsol DFPT Γ-point phonons with their ground state (20 atoms, 3×3×3 k-mesh, spin-polarised): 41 min on 32 vCPUs (Intel Xeon)"}, {"method": "PBE0", "program": "dft", "structure_from": "PBE0", "calculation": "the dielectric response", "magnetic_order_of_its_ground_state": "antiferromagnetic, undecided", "qualified_as": {"refractive index": "of the electrons alone, at long wavelengths", "birefringence": "of the electrons alone, at long wavelengths; in size"}, "values": {"static permittivity": 25.3, "electronic permittivity": 4.19, "refractive index": 2.05, "birefringence": 0.0499}, "details": {"static permittivity": "a mean over directions, with 21.3 along a, 29.5 along b and 25 along c of the calculated Pnma cell", "electronic permittivity": "a mean over directions, with 4.24 along a, 4.06 along b and 4.26 along c of the calculated Pnma cell", "refractive index": "a mean over directions, with 2.06 along a, 2.01 along b and 2.06 along c of the calculated Pnma cell"}, "vCPU_hours": 31, "longest_run": "PBE0 DFPT Γ-point phonons with their ground state (20 atoms, 3×3×3 k-mesh, spin-polarised): 31 min on 32 vCPUs (AMD EPYC)"}, {"method": "r²SCAN with independent particles and HSE06's gap", "program": "dft", "structure_from": "r²SCAN", "calculation": "an absorption spectrum", "magnetic_order_of_its_ground_state": "antiferromagnetic", "qualified_as": {"electronic permittivity": "a mean over directions"}, "notes": ["r²SCAN misplaces the f levels of Gd, so the transitions from or to them are unreliable."], "values": {"electronic permittivity": 4.08}, "vCPU_hours": 2.7, "longest_run": "r²SCAN single point with independent-particle optics (20 atoms, 150 k-points, 124 empty bands, spin-polarised): 7.9 min on 16 vCPUs (AMD EPYC)", "time_is_shared_with": ["r²SCAN with independent particles and HSE06's gap, at 589 nm", "r²SCAN with independent particles and HSE06's gap, at long wavelengths"]}, {"method": "r²SCAN with independent particles and HSE06's gap, at 589 nm", "program": "dft", "structure_from": "r²SCAN", "calculation": "an absorption spectrum", "magnetic_order_of_its_ground_state": "antiferromagnetic", "qualified_as": {"refractive index": "a mean over directions", "birefringence": "in size"}, "notes": ["r²SCAN misplaces the f levels of Gd, so the transitions from or to them are unreliable."], "values": {"refractive index": 2.05, "birefringence": 0.0489}, "vCPU_hours": 2.7, "longest_run": "r²SCAN single point with independent-particle optics (20 atoms, 150 k-points, 124 empty bands, spin-polarised): 7.9 min on 16 vCPUs (AMD EPYC)", "time_is_shared_with": ["r²SCAN with independent particles and HSE06's gap", "r²SCAN with independent particles and HSE06's gap, at long wavelengths"]}, {"method": "r²SCAN with independent particles and HSE06's gap, at long wavelengths", "program": "dft", "structure_from": "r²SCAN", "calculation": "an absorption spectrum", "magnetic_order_of_its_ground_state": "antiferromagnetic", "qualified_as": {"refractive index": "a mean over directions", "birefringence": "in size"}, "notes": ["r²SCAN misplaces the f levels of Gd, so the transitions from or to them are unreliable."], "values": {"refractive index": 2.02, "birefringence": 0.0459}, "vCPU_hours": 2.7, "longest_run": "r²SCAN single point with independent-particle optics (20 atoms, 150 k-points, 124 empty bands, spin-polarised): 7.9 min on 16 vCPUs (AMD EPYC)", "time_is_shared_with": ["r²SCAN with independent particles and HSE06's gap", "r²SCAN with independent particles and HSE06's gap, at 589 nm"]}]}, "without_a_value": [{"methods": ["the dielectric response, on r²SCANh"], "why": "It ran, and gave no value of this that we count. Its report says: A magnet's response isn't set up here in r²SCANh."}, {"methods": ["the dielectric response, on r²SCAN0"], "why": "It ran, and gave no value of this that we count. Its report says: A magnet's response isn't set up here in r²SCAN0."}], "notes_on_the_results": {"notes_on_several_methods": [{"methods": ["r²SCAN+D3, with HSE06's ε∞", "r²SCAN+D4, with HSE06's ε∞", "r²SCAN+rVV10, with HSE06's ε∞", "r²SCAN, with HSE06's ε∞", "HSE06, on the structure from r²SCAN", "HSE06, on the structure from r²SCAN+rVV10", "HSE06, on the structure from r²SCAN+D3", "HSE06, on the structure from r²SCAN+D4"], "note": "The field's k-mesh was a little too coarse. So the response is corrected by half of the change that PBEsol shows from that mesh to a converged one, since HSE06's electronic permittivity changed by about that share in our tests."}]}}